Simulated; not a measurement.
{"formula": "MnRhIr2", "space_group": "I4/mmm", "property": "magnetic ground state among collinear orders", "method": {"name": "r²SCAN", "program": "dft", "known_error": "On metals of V to Ni other than oxides and halides in our tests, it told rightly whether a magnet has a net moment or is an antiferromagnet in 82 of 96, made strong magnets' net moments 14% too large on average, and gave moments to 13 of 22 that have no magnetic order. Its competing phases and elements may have used any of our builds. Put on one zero, their energies agreed within 0.13 meV per atom in nine of ten, but about one magnetic run in fifty ended in another state."}, "notes": ["The moments are spins alone, and a site's is that within a sphere whose radius is about 0.4 of its atom's shortest bond.", "The values with spin–orbit coupling rest on a further run, with no atom moved and the spins started along c. All the others leave it out.", "Plain r²SCAN's moments in the antiferromagnetic metals that we tested were about right where the measured ones are large, but 1 to 2 μB too high where those are about 2 μB or less. Plain r²SCAN also gives moments, small or large, to many metals that have no magnetic order."], "caution": "Some of these results are doubtful; see the notes after them.", "structure": {"cell": {"a": 3.809, "c": 7.643}, "sites": [["Mn", "2a", 0, 0, 0], ["Rh", "2b", 0, 0, 0.5], ["Ir", "4d", 0, 0.5, 0.25]], "relaxed_in": "r²SCAN", "starting_structure": "a calculated one from the Alexandria database"}, "values": {"magnetic_order": "antiferromagnetic", "kind_of_order_is_decided_in_this_method": true, "net_moment_μB_per_formula_unit": 0.0, "site_moments_μB": {"Mn": [3.57, -3.57], "Rh": [0.1, -0.1]}, "with_spin_orbit": {"sizes_of_spin_moments_μB": {"Mn": 3.57}}, "without_it_on_the_same_k_points": {"sizes_of_spin_moments_μB": {"Mn": 3.59}}, "list_of_orders": [{"order": "the ground state's order (spins opposed in none of the Mn–Mn pairs at 3.83 Å and all at 4.67 Å)", "energy_meV_per_magnetic_atom": -220}, {"order": "spins opposed in half of the Mn–Mn pairs at 3.83 Å and 3/4 at 4.67 Å", "energy_meV_per_magnetic_atom": -158}, {"order": "spins opposed in half of the Mn–Mn pairs at 3.83 Å and half at 4.67 Å", "energy_meV_per_magnetic_atom": -157}, {"order": "spins opposed in all of the Mn–Mn pairs at 3.83 Å and half at 4.67 Å", "energy_meV_per_magnetic_atom": -118}, {"order": "parallel spins", "energy_meV_per_magnetic_atom": 0}]}, "ground_state": {"method": "r²SCAN", "program": "dft", "energy_above_hull_meV_per_atom": 21}, "notes_on_the_results": {"notes": ["By their coarse meshes of k-points, the list's energies can be several meV off.", "Spins are parallel out to 3.81 Å, and opposed in all of the Mn–Mn pairs at 4.68 Å and in none at 5.39 Å. The spins form alternating (001) layers, 3.8 Å apart.", "This is the lowest state found from five collinear starts. The list's distances and energies, per Mn, are from rougher runs with fewer k-points, on the structure relaxed from parallel spins. With the two compared states relaxed and with the full k-points, this state lies 215 meV per Mn below parallel spins."]}}